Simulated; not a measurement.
{"formula": "AgMgZn2Se4", "space_group": "I-42m", "property": "lattice thermal conductivity", "of": {"temperature_K": 600}, "method": {"name": "the phonons' Boltzmann equation with three-phonon, four-phonon and isotope scattering but none by electrons, and wave-like tunnelling between branches, on forces from r²SCAN+rVV10", "program": "The DFT code, phono3py 4.13 and FourPhonon 1.3, with our own scripts for the force constants", "known_error": "In our tests near 300 K, some in PBEsol, crystals that were too anharmonic for this method or had imaginary modes came out at 0.3 to 4 times the measured value."}, "notes": ["Mg and Zn are ordered here on sites with like surroundings, over which a real sample may mix them at random. The conductivity is the ordered model's. Scattering by disorder is left out, so the disordered alloy's may be several times lower, above all where it mixes unlike masses.", "The supercells' electrons are smeared by 0.2 eV, which weakens any anomaly that comes from the Fermi surface.", "Wavevectors q are in the reciprocal axes of the conventional cell."], "caution": "Some of these results are doubtful; see the notes after them.", "structure": {"cell": {"a": 5.604, "c": 12.25}, "sites": [["Ag", "2a", 0, 0, 0], ["Mg", "2b", 0, 0, 0.5], ["Zn", "4d", 0, 0.5, 0.25], ["Se", "8i", 0.2472, 0.2472, 0.3657]], "relaxed_in": "r²SCAN+rVV10", "starting_structure": "a calculated one from the Alexandria database"}, "values": {"conductivity_W_per_m_K": null}, "ground_state": {"method": "r²SCAN+rVV10", "program": "dft", "energy_above_hull_meV_per_atom": 116, "magnetic_order": "none"}, "notes_on_the_results": {"notes": ["The conductivity isn't settled, since in displacements as large as thermal motion's at 600 K the cubic forces are 37.3% of the harmonic ones, and we trust force constants of the lattice at rest only up to 30%. Its phonons' widths are on average 7.5% of their frequencies. The fitted force constants give no imaginary phonon.", "The solution itself came to 0.99 W/(m K), as a mean over directions. That and the figures below may be far off, and count as no values. In our tests, crystals that were too anharmonic mostly came out at 0.4 to 0.9 times their measured conductivities, but CuI at 4 times. The force constants were fitted to the forces in 140 randomly displaced supercells, without the long-range forces of Born charges, which need a gap.", "By direction, the solution came to 0.96 W/(m K) in the plane of a and b, and 1.05 along c.", "In r²SCAN+rVV10 the crystal has no gap, or one of under 0.1 eV. Heat that electrons carry, which is most of a good metal's, is left out, and so is their scattering of phonons. In our test, InAs, InSb and black phosphorus, whose calculated gaps are under 0.1 eV, came within 13% of their measured conductivities. Cu, TiC and θ-TaN came within 15% of the lattice's part in published calculations that have that scattering, but W was 4 times as high. Al was about 2 to 3.5 times as high as published even without it. TiN, HfN, TaC and NbC, which were checked for their high values, were 4 to 9 times as high as published lattice parts.", "The heat capacity is 1.70 MJ/(m³ K). In displacements as large as classical thermal motion's, the cubic forces are 37% of the harmonic ones. The strongest bonds set that figure, which says little of a loosely held atom. Over all the modes, most of which carry little heat, the phonons' widths are on average 7.5% of their frequencies, and would be 3.5% without four-phonon scattering. Four-phonon collisions make 33% of the scattering of those that carry the heat.", "Half of the heat is carried by phonons below 30 cm⁻¹, and nine tenths below 97, in a spectrum that reaches 301 and whose widest gap runs from 217 to 266. Half is carried by free paths of over 9.9 nm, in modes that hold 1.3% of the heat capacity. Half is carried by phonons that are faster than 1.7 km/s, and half by those that live longer than 5.1 ps. These medians follow whichever modes still carry the heat, so more scattering can raise them.", "By frequency, in steps of 20 cm⁻¹ from zero, the shares of the heat are 26, 37, 12, 10, 7 and 5%, with 4% above 120. By branch, counted from the lowest at each wavevector, the first 6 carry 23, 23, 20, 4, 5 and 3%, and the other 18 together 22%.", "These are the 8 modes with the largest shares of the heat on this mesh of 1,210 wavevectors, each with its number of equivalent wavevectors, its frequency, speed and lifetime, and their joint share: branch 3 at q = (1/11, 0, 0), ×4, 18 cm⁻¹, 3.4 km/s, 27 ps, 5.0%; branch 3 at q = (0, 0, 1/5), ×2, 22 cm⁻¹, 4.0 km/s, 30 ps, 4.0%; branch 3 at q = (1/11, 0, 1/5), ×8, 30 cm⁻¹, 3.7 km/s, 8.4 ps, 3.3%; branch 2 at q = (1/11, 0, 1/5), ×8, 13 cm⁻¹, 1.8 km/s, 28 ps, 2.5%; branch 2 at q = (1/11, 0, 0), ×4, 10 cm⁻¹, 1.9 km/s, 44 ps, 2.5%; branch 3 at q = (1/11, 1/11, 0), ×4, 28 cm⁻¹, 3.5 km/s, 14 ps, 2.4%; branch 2 at q = (2/11, 1/11, 1/5), ×16, 20 cm⁻¹, 1.6 km/s, 16 ps, 1.7%; branch 1 at q = (1/11, 0, 0), ×4, 8 cm⁻¹, 1.5 km/s, 46 ps, 1.6%. The modes nearest Γ also stand for the longer waves that the mesh misses, so their shares, and those of the lowest frequencies, depend on the mesh. The four-phonon rates are sampled at random, so the lifetime and share of a mode that is scattered mostly that way can be far off.", "It would be 48% higher without four-phonon scattering, the same with one isotope of each element, and 2% lower by relaxation times, which treat every collision as resisting the flow. Tunnelling between modes gives 18% of it, or 0.18 W/(m K), which is left out of the shares of the heat above. Our own correction for the longest sound waves, which phono3py's mesh samples poorly, gives 9% of the conductivity. In grains of 100 nm, whose walls scatter every phonon, it is 0.84 W/(m K), or 85% as much. That includes 0.18 W/(m K) of tunnelling, which was calculated again with the walls' scattering added to the modes' widths. Of the heat in those grains, tunnelling aside, half is carried below 35 cm⁻¹ and nine tenths below 100, and the lowest three branches carry 60%. With tunnelling, the conductivity within such a grain is 0.83 W/(m K) along a, 0.83 along b and 0.87 along c. Tunnelling isn't calculated again for the mean values without four-phonon scattering and with one isotope of each element, but is held at 0.18 W/(m K).", "By the fitted force constants, the lowest optical mode at Γ is 50 cm⁻¹, moving the atoms mostly perpendicular to c, with 45% of its kinetic energy on Ag, 31% on Se and 24% on Zn; and the lowest mode of the waves that double the cell, at the zone-boundary point q = (0, 0, 1), is 33 cm⁻¹, moving the atoms mostly perpendicular to c, with 40% of its kinetic energy on Se, 37% on Ag and 21% on Zn. Under 40 cm⁻¹ the fit can be off by tens of cm⁻¹, and can hide a weak instability. A mode can be low because its atoms are heavy, so these shares needn't show which atom is held most loosely.", "At 600 K its phonons are strongly damped. Heat then also shifts their frequencies, which is left out, and can change the value by a third or more.", "A separate calculation of its harmonic spectrum, by frozen waves, found no imaginary mode at its own wavevectors."]}, "run_times": {"this_property": ["Drawing of randomly displaced supercells: 1 s on 4 vCPUs (AMD EPYC).", "r²SCAN+rVV10 single point, 144 runs: from 9 s (24 atoms, 36 k-points) to 1.9 min (40 atoms, 30 k-points) on 16 vCPUs, summing to 68 min.", "phono3py and FourPhonon, phonon Boltzmann transport with three-phonon scattering and randomly sampled four-phonon processes, after a fit of force constants to given forces (8 atoms, 1,210 three-phonon q-points): 3.0 min on 16 vCPUs (AMD EPYC).", "Together these used 19 vCPU-hours."]}}